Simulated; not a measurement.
{"formula": "W2O2(PO4)(P2O7)", "space_group": "P-1", "property": "orbital make-up of the electronic states", "method": {"name": "r²SCAN+U (U = 3 eV on W), with Löwdin's projections of the states", "program": "our DFT code", "known_error": "In our tests on eleven compounds of Cr to Ni, VASP's U, which acts on other orbitals than our DFT code's, gave the d states 1 to 9 points more of the valence edge, in one made the lowest empty state another band's, and moved the d states' centre up by up to 0.4 eV and the anion's p down by up to 0.6 in the five where those were compared, while another choice of orbitals often changes a share by 10 to 60% of itself."}, "notes": ["Our DFT code projects the states on free atoms' orbitals, made orthogonal by Löwdin's method, and our own script averages over energy, so counts and shares are approximate.", "A shell's centre is the mean energy of the middle 80% of its filled states, over all its element's atoms, and its marks are the means around their 10% and 90% points. Its count includes its share of the bonds, so a formally empty shell has one too.", "Energies are from the valence-band top, and states are counted down to −12 eV. A shell may have gaps between its marks, so its centre is a mean and needn't be a level. Weight in a distant band can pull a mark far out, and the centre too.", "The U lowers the filled states of the shell that it acts on and raises the empty ones, so these figures depend on its size.", "The shares of the highest filled and the lowest empty state are means over any states that are degenerate with them. Those within 0.3 eV can differ, since a flatter band nearby can outweigh that state.", "The rest of the states lies in shells that aren't named, such as most elements' outer s, or in no orbital, as between the atoms. Most metals' empty p shells aren't projected on, so their neighbours' counts and shares take in part of that weight.", "These states are calculated without spin–orbit coupling, which would split W 5d.", "The remaining notes are on the crystal's structure and ground state.", "The gap in r²SCAN+U may be too narrow, but a U on Mo or W can also open a gap in a crystal that is really a metal.", "The magnetic orders were compared without spin–orbit coupling, which is strong on W, and can change which is lowest.", "r²SCAN+U can choose the wrong magnetic order, or give one to a crystal that really has none.", "A U can give moments to a compound with one d electron that really has none, as it does the metal SrVO₃, and VO₂, whose ions really pair."], "caution": "Some of these results are doubtful; see the notes after them.", "values": {"filled_shells": {"W 5d": {"electrons_per_atom": 3.2, "centre_eV": -5.71, "lower_mark_eV": -9.3, "upper_mark_eV": -1.8}, "P 3p": {"electrons_per_atom": 1.0, "centre_eV": -7.44, "lower_mark_eV": -10.1, "upper_mark_eV": -4.1}, "O 2p": {"electrons_per_atom": 4.9, "centre_eV": -4.9, "lower_mark_eV": -8.8, "upper_mark_eV": -2.6}}, "shares_within_0.3_eV_of_the_valence_band_top_percent": {"W 5d": 57, "O 2p": 37, "P 3p": 2, "the rest": 3}, "shares_within_0.3_eV_of_the_conduction_band_bottom_percent": {"W 5d": 69, "O 2p": 22, "P 3p": 4, "the rest": 5}, "shares_of_the_highest_filled_state_percent": {"W 5d": 55, "O 2p": 40, "P 3p": 2, "the rest": 3}, "shares_of_the_lowest_empty_state_percent": {"W 5d": 70, "O 2p": 21, "P 3p": 4, "the rest": 5}, "other_spins_edge_below_the_valence_band_top_eV": 2.11, "other_spins_edge_above_the_conduction_band_bottom_eV": 0.01, "top_and_bottom_have_opposite_spins": false}, "structure": {"cell": {"a": 6.346, "b": 6.907, "c": 12.419, "alpha": 81.45, "beta": 87.1, "gamma": 76.13}, "sites": [["W", "2i", 0.1951, 0.1723, 0.1278], ["W", "2i", 0.2389, 0.1868, 0.6218], ["P", "2i", 0.1347, 0.3782, 0.354], ["P", "2i", 0.2614, 0.9912, 0.8785], ["P", "2i", 0.279, 0.7436, 0.3141], ["O", "2i", 0.0812, 0.8098, 0.3857], ["O", "2i", 0.0943, 0.5019, 0.6395], ["O", "2i", 0.1036, 0.8534, 0.875], ["O", "2i", 0.1614, 0.2135, 0.2784], ["O", "2i", 0.1442, 0.4206, 0.081], ["O", "2i", 0.2182, 0.1691, 0.7899], ["O", "2i", 0.2379, 0.2786, 0.4606], ["O", "2i", 0.237, 0.0645, 0.9901], ["O", "2i", 0.2713, 0.8669, 0.2021], ["O", "2i", 0.2833, 0.5191, 0.2936], ["O", "2i", 0.3297, 0.9354, 0.626], ["O", "2i", 0.4814, 0.7282, 0.3767], ["O", "2i", 0.4916, 0.8559, 0.8712]], "relaxed_in": "r²SCAN+U (U = 3 eV on W)", "starting_structure": "a calculated one from the Alexandria database"}, "ground_state": {"method": "r²SCAN+U", "program": "our DFT code", "energy_above_hull_meV_per_atom": 1, "magnetic_order": "ferromagnetic", "kind_of_order_is_decided_in_this_method": false}, "notes_on_the_results": {"notes": ["What a shell has below the lowest energy that is counted, as in the 2s bands of N, O and F, is left out, so its count can be short. That limit may run through a band here, so the marks and centres of P 3p may depend on it.", "The remaining notes are on the crystal's structure and ground state.", "The magnetic order is undecided, since the lowest states are too close to rank with confidence.", "The gap depends on the order: in r²SCAN+U and on the same k-points, another state, with opposed spins and no net moment, has a gap that is 0.13 eV wider.", "The electrons with a U may settle in several states, and this is the lowest that a search found in this cell."]}, "run_times": {"this_property": ["Our DFT code, r²SCAN+U single point with density of states (36 atoms, 48 k-points, 405-point k-mesh for the density of states, spin-polarised): 5.2 min on 16 vCPUs (AMD EPYC)."]}}